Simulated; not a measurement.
{"film": "amorphous In–Ga–Zn oxide (In:Ga:Zn = 1:3:6)", "defect": "one H in an oxygen vacancy", "method": "Plane-wave PAW DFT in VASP 6.6.1, with the potentials In_d, Ga_d_GW, Zn, O and H, at 450 eV, in a periodic amorphous cell of about 72 metal atoms, made self-consistent at the one k-point (¼, ¼, ¼). Each run begins with a rough one in PBEsol, which in a charged cell gives a BRMIX warning, as it starts from neutral atoms. Every run is a single point at a structure that r²SCAN relaxed in our DFT code, in a cell that a learned potential had quenched. A defect's structure is a minimum from a search about one site. It needn't be the lowest there, nor its charge the stable one. The cell has one defect for about 100 O, and a uniform background cancels any charge. Its O are matched to the perfect film's by the least movement, which also names any vacant site, and a distance from the defect is from the nearest of that site and its H. r²SCAN and LAK are meta-GGAs, and HSE06 is a screened hybrid. A quadrupole coupling, as NMR sees it, is C_Q = eQV_zz/h, where V_zz is the largest principal value in size of the electric field gradient at the nucleus, with the atoms at rest and no spin. η is that tensor's asymmetry, from 0 to 1, and near 1 the sign of C_Q means little. Q is 2.85783 for ²H, −25.58 for ¹⁷O, 772 for ¹¹⁵In, 107 for ⁷¹Ga and 122 for ⁶⁷Zn, in mb (Pyykkö, Mol. Phys. 116, 1328, 2018), the last good to 8%. The cores are frozen, so their polarisation is left out. The atoms described are any H, any hydroxyl's O, the nearest metal to any H on metal and, where electrons are trapped, the nearby metal or pair of metals whose spheres gain most s electrons in r²SCAN. Beside an H, those must also match the metals that hold the electrons in our DFT code. If that leaves no O or no metal, the most changed one is added, which is that within 4 Å whose 1s level the defect moves most, up or down. In, Ga and Zn count as bonded to O within 2.65, 2.35 and 2.5 Å, and to H within 2.45, 2.2 and 2.25, and H to O within 1.3.", "film's_making": "The film is modelled by 8 cubic, periodic and stoichiometric cells of 154 atoms, with no surface and no hydrogen of their own. A learned potential cooled each from a melt, at 10 K/ps from 1,900 to 700 K, at no pressure. r²SCAN relaxed the cells to zero pressure, though a cube keeps a shear stress of about 1 GPa, and aged them: it put a vacancy (neutral, and +2) or a proton at each O, or a hydride beside each metal atom, relaxed, undid that and relaxed again, and kept any form that was over 0.04 eV lower with no O–O or metal–metal bond. A wider search can still find lower ones. A sputtered or ALD film isn't made so, and its structure may differ.", "known_errors": "Against PySCF's r²SCAN with all electrons in 11 small molecules, the gradients at In, Ga and Zn were on average 10 to 12% too small with the usual potentials, and 2 to 4% with semicore ones, which free the next s and p shells. With either they were about 4% too small at O, and 3% too large at H. In four cells of amorphous InGaZnO₄, semicore potentials raised In's by 10%, Ga's by 9% and Zn's by 4%. No value here is corrected for that. In five defects' cells with the usual potentials, a cutoff of 600 eV or four k-points moved an element's in r²SCAN by under 1% on average. No larger cell was tried, and no second code has repeated a film.", "lab_check": "Against seven measured couplings of Zn, Ga and O in crystalline oxides and hydroxides, r²SCAN's median miss was 20%, which misses our bar of 15%, LAK's 20% and HSE06's 18%. r²SCAN's were 20 to 26% too small at three Ga, 43% at the one Zn, and up to 17% too large at three O. With semicore potentials, which we tried afterwards, its median miss was 18%. We found none at In or H, or in a film.", "series": "Quadrupole couplings: single H atoms in oxygen vacancies in amorphous In–Ga–Zn oxide (In:Ga:Zn = 1:3:6)", "cell": {"name": "cell 5, site 132", "atoms_with_no_defect": "In7 Ga21 Zn42 O84", "side_Å": 12.36, "film's_density_g/cm³": 5.44}, "charge": "+1", "hydrogen_is": "H on metal", "metals_about_the_vacant_site_in_the_perfect_film": "InGaZn2", "atoms_within_4_Å_of_the_defect_or_described_below,_by_their_numbers_in_this_cell,_xyz_in_Å": "the vacant site: -0.51 0.39 -0.37; H 153: 0.00 0.00 0.00; Zn 63: -0.47 0.36 1.54; Zn 48: 0.71 -0.93 -1.21; O 82: -1.79 1.10 -2.12; Ga 26: -2.81 0.95 -0.56; In 6: -0.01 2.17 -1.97; O 148: -2.40 0.91 1.25; O 81: 1.60 2.17 -0.60; Zn 68: -1.97 -2.06 -0.24; O 114: -0.35 -2.58 -1.24; O 109: -3.25 -0.79 -0.95; O 137: 2.26 -0.62 1.96; O 116: 1.13 -0.18 -2.90; O 96: -0.31 -0.80 3.02; O 117: 2.38 -1.95 -0.74; O 75: -0.16 2.17 2.34; O 98: -0.84 3.62 -0.58; Zn 65: 1.36 2.84 1.25; Ga 22: 3.37 -0.73 0.29; Ga 9: 1.15 -1.87 2.74; Zn 62: -2.98 -0.29 -3.02; O 151: 0.69 -3.30 1.70; Zn 41: -2.14 2.64 2.21; O 86: -2.47 -2.45 1.62; Zn 49: 0.99 -3.77 -0.21; O 76: -3.77 2.54 -0.72", "nuclei": [{"nucleus": "²H of atom 153", "is": "an H on metal", "neighbours_(and_how_many_O_each_metal_has)": "Zn at 1.65 Å (3 O), Zn at 1.68 Å (3 O); nearest O at 2.76 and 2.85 Å", "C_Q_MHz": {"r²SCAN": 0.086, "LAK": 0.088, "HSE06": 0.09}, "η": {"r²SCAN": 0.08, "LAK": 0.09, "HSE06": 0.08}}, {"nucleus": "¹⁷O of atom 148", "is": "the most changed O within 4 Å", "neighbours_(and_how_many_O_each_metal_has)": "Ga at 1.86 Å (4 O), Zn at 1.99 Å (4 O), Zn at 2.02 Å (3 O), Zn at 2.03 Å (5 O)", "from_the_defect_Å": 2.54, "in_the_perfect_film": "Ga at 1.92 Å (5 O), Zn at 1.97 Å (5 O), Zn at 1.98 Å (4 O), Zn at 2.08 Å (4 O)", "moved_from_there_Å": 0.15, "in_the_perfect_film_in_r²SCAN": {"C_Q_MHz": 2.51, "η": 0.29}, "C_Q_MHz": {"r²SCAN": -1.83, "LAK": -1.78, "HSE06": -1.92}, "η": {"r²SCAN": 0.87, "LAK": 0.84, "HSE06": 0.85}}, {"nucleus": "⁶⁷Zn of atom 63", "is": "the nearest metal to an H on metal", "neighbours": "O at 1.89, 2.00 and 2.02 Å; H at 1.65 Å; nearest metal Zn at 2.90 Å", "from_the_defect_Å": 1.65, "in_the_perfect_film": "O at 1.90, 1.92, 1.99 and 2.08 Å; nearest metal Zn at 2.83 Å", "moved_from_there_Å": 0.08, "in_the_perfect_film_in_r²SCAN": {"C_Q_MHz": -22.7, "η": 0.83}, "C_Q_MHz": {"r²SCAN": 17.8, "LAK": 18.1, "HSE06": 18.4}, "η": {"r²SCAN": 0.76, "LAK": 0.74, "HSE06": 0.75}}], "other_atoms_within_4_Å": {"columns": "the atom (and its neighbours), its distance from the defect in Å, C_Q in MHz in the perfect film in r²SCAN, the same here in r²SCAN, LAK and HSE06, and η here in r²SCAN", "rows": ["Zn 48 (3 O and 1 H, was 4 O) 1.68 23.7 -17.1 -17.1 -17.7 0.37", "O 82 (InGaZn, was InGaZn2) 2.28 4.17 5.17 4.85 5.36 0.43", "Ga 26 (4 O, was 5 O) 2.38 15.4 29.6 29.6 30.4 0.19", "In 6 (5 O, was 6 O) 2.45 273 281 279 297 0.95", "O 81 (InGaZn) 2.76 5.27 5.61 5.38 5.74 0.28", "Zn 68 (4 O) 2.85 31.7 30.0 30.6 30.4 0.20", "O 114 (Zn4) 2.89 1.77 1.80 1.81 1.76 0.25", "O 109 (GaZn3) 3.04 3.11 3.98 3.80 4.07 0.74", "O 137 (Ga3) 3.05 3.71 4.81 4.52 4.97 0.64", "O 116 (GaZn2, was InGaZn2) 3.07 4.81 5.05 4.67 5.30 0.31", "O 96 (InGaZn) 3.14 3.38 3.39 3.18 3.56 0.09", "O 117 (Ga2Zn2) 3.16 3.64 3.76 3.63 3.88 0.54", "O 75 (GaZn3) 3.19 -2.92 -3.07 -2.91 -3.21 0.41", "O 98 (InGa2) 3.26 4.83 4.51 4.17 4.74 0.50", "Zn 65 (4 O) 3.39 10.8 11.9 12.2 -12.3 0.99", "Ga 22 (5 O) 3.46 -16.5 -26.2 -26.4 -27.5 0.63", "Ga 9 (4 O) 3.51 10.0 -10.5 -10.6 -11.2 0.99", "Zn 62 (4 O) 3.69 22.5 19.8 20.3 20.3 0.41", "O 151 (Ga2Zn) 3.78 5.43 5.71 5.43 5.88 0.70", "Zn 41 (4 O) 3.79 19.9 23.8 24.3 24.2 0.56", "O 86 (InGaZn) 3.83 4.95 5.38 5.05 5.55 0.33", "Zn 49 (5 O) 3.90 12.8 17.0 17.4 17.1 0.74", "O 76 (Ga2Zn) 3.93 5.14 4.67 4.45 4.81 0.82"]}, "run_times": ["r²SCAN ground state, with core levels and field gradients, in VASP, 2 runs (154 atoms): 369 to 549 s each on 16 vCPUs (AMD EPYC).", "LAK ground state, with core levels and field gradients, in VASP (154 atoms): 687 s on 16 vCPUs (AMD EPYC).", "HSE06 ground state, with core levels and field gradients, in VASP (154 atoms): 3,410 s on 16 vCPUs (AMD EPYC)."]}